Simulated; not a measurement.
{"property": "core-level binding energies and their shifts (XPS)", "surface": "bare monoclinic ZrO₂(-111)", "species": "Si2Cl6 (hexachlorodisilane), after a reaction on the surface. It is split into Cl4Si2 (bonded to the surface's O and Zr) and 2 × Cl (bonded to the surface's Zr). Within the adsorbate 2 Si–Cl bonds opened.", "structure_from": "r²SCAN+rVV10 in our DFT code relaxed it, after a search with a learned potential. That search was for the whole adsorbate and met this product on the way, so other products may lie lower, and the barrier to it wasn't calculated. In that functional it lies at -4.25 eV from the clean slab and the free adsorbate.", "series": ["Core levels of the products of the adsorption of Si2Cl6 on bare oxides, changing the oxide", "Core levels of the products of the adsorption of Si2Cl6 on monoclinic ZrO₂(-111), changing how the surface is ended"], "slab": "The slab was cut from the bulk crystal, with 3 trilayers, of which the lowest is held. Its back is bare and relaxed. Here its cell has 72 O, 36 Zr, 2 Si and 6 Cl in all, on 1.33 nm², which makes 0.75 of the added species per nm².", "definition": "A binding energy is the energy that takes one electron out of that atom's core shell, with the other electrons relaxed and the nuclei held, as in the main line of an X-ray photoelectron spectrum (XPS). It counts from the clean face's vacuum level, with the substrate's own lines held where they are on the clean face, as spectra are aligned in practice. A measured spectrum counts from the sample's Fermi level, and so lies several eV lower, so it's the distances between the lines here, the substrate's included, that compare with one. A shift is this line less the other, so that a positive one is a higher binding energy. Its initial-state part is the change in the depth of the shell's Kohn–Sham level without a hole, and its final-state part is the rest, which is negative where the hole is better screened. Satellites, multiplets and vibrations are left out.", "method": "Plane-wave PAW DFT in VASP 6.6.1, in r²SCAN, HSE06 and PBEsol, all on that one structure, with a cutoff of 450 eV, real-space projectors, Gaussian smearing of 0.05 eV, the Γ point, and the Coulomb kernel cut off across the vacuum. The PAW files are O, Zr_sv, Si_GW and Cl_GW. Each energy is the difference of two self-consistent total energies, with and without the hole (ΔSCF). The hole is spherical and has no spin, and the rest of the core is frozen. The runs have no spin. The electron leaves the slab. Our own classical correction turns the thin slab, with a hole in every cell, into a thick solid with one hole. It treats the hole as a charge in a layered dielectric (after Komsa and Pasquarello, Phys. Rev. Lett. 110, 095505, 2013), whose permittivity is the slab's own answer to a field in r²SCAN. With a hole the bands' fillings are held, with few or no empty bands, so VASP's warnings of too few bands and of their order are expected. The energy is minimised until a step gains under 3 meV, or for at most 16 steps (twice, if those still gain over 30), in PBEsol from the ground state's orbitals, and then in each other functional from the last one's. That aims at the state which grows out of the ground state, though where the hole pulls an empty level down, electrons can drift into it. Charges are Bader's, from critic2, and count the hole's own. They're only a rough guide to a shift, since a hole makes its atom's basin swell, and the border between two atoms of one element moves easily. So a species' gain of Bader electrons overstates what the hole draws from the slab, most of all where its atom is bonded to the surface. A bond here is a distance within about 0.4 Å of the sum of two covalent radii.", "scale": "The calculation gives only differences, so each functional is made to match one measured line of each element, which no shift depends on: Si 2p3/2 at 107.1 eV in SiH4 gas (our estimate from the 107.3 eV that Ozaki et al., 2016 give for Si 2p, which we take for the doublet's centre); Cl 2p3/2 at 207.39 eV in HCl gas (as given by Beach, 1985); Zr 3d5/2 at 178.8 eV from the Fermi level in zirconium (as given by the X-Ray Data Booklet), with HSE06 made to match r²SCAN on ZrCl4 gas instead; O 1s at 539.9 eV in H2O gas (as given by Ozaki et al., 2016). ", "known_errors": "Our lab check was on OH, water and small molecules on oxides, half of them on TiO₂. r²SCAN missed 14 measured shifts between two lines of one element in one sample by 0.30 eV on average, or 11% of their mean size (HSE06 by 0.31 eV and PBEsol by 0.29 eV), and by 1.1 at most, and had the right sign in 14 of the 14 of 0.2 eV or more. It missed 4 distances between lines of unlike elements by 0.34 eV on average, or 0.16% (HSE06 by 0.26 eV and PBEsol by 0.53 eV), and by 0.5 at most. That met our own marks. It had no case like this one, with such a species on this sort of substrate, so these values' errors may be larger. A transition metal's own line in a compound is less sure: r²SCAN missed 6 measured shifts of Ti, Cr, Fe and Co between gases by 0.45 eV on average, or 18% (HSE06 by 0.30 eV). The scale of Zr is set in a metallic crystal, and carries over to other materials less well. On such scales r²SCAN's binding energies of gases were off from measurements by -0.1 to +0.1 eV for Sn, -1.2 to -0.3 eV for Ti, -1.1 to -0.3 eV for Cr, +0.3 to +0.4 eV for Fe and +0.2 to +0.9 eV for Co (at most 0.3%), and no other element was tested. A distance between such a line and another element's has that error too, and shifts between like compounds should be surer. On the molecules by which we chose the PAW files, r²SCAN's shifts differed on average from those of all-electron PySCF, whose whole core relaxes, by 0.18 eV for Si (7%; 6 molecules; 0.11 eV in the final-state part alone), 0.09 eV for Cl (3%; 7 molecules; 0.03 eV in the final-state part alone), 0.05 eV for Zr (2%; 4 molecules; 0.05 eV in the final-state part alone) and 0.03 eV for O (2%; 8 molecules; 0.05 eV in the final-state part alone). In tests on a few insulators and semiconductors, a line moved by 0.03 eV on average and 0.16 at most with the holes twice as far apart, at the same coverage (21 holes, in PBEsol); by 0.03 eV on average and 0.10 at most with a thicker slab (9 holes, in PBEsol); by 0.01 eV on average and 0.08 at most with a finer k-mesh (15 holes, in PBEsol); by 0.03 eV on average and 0.13 at most with a cutoff of 600 eV and exact projectors (9 holes, in r²SCAN). Between our thin slabs of one compound, the distance of the substrate's own lines from each other varies by up to about 0.4 eV (0.7 in SrTiO₃). No shift of a surface species from a free molecule was checked against measurements, and such a one also has the error of the face's vacuum level. The lines are for this coverage, and include the field of the species in the other cells. In three PBEsol tests outside metals, a quarter of the coverage moved a line by 0.14 to 0.37 eV, or 14 to 27% of the species' change to the vacuum level. A line also depends on its structure: bonds 0.02 Å shorter moved one molecule's Hf 4f by 0.22 eV.", "substrate": {"about": "Its own lines are of a hole on one atom near the clean slab's middle, which is only 4 Å under its outermost atoms, moved by their initial-state shifts to the mean of that element's atoms there.", "binding_energy_eV": {"Zr 3d5/2": {"r²SCAN": 186.73, "HSE06": 186.76, "PBEsol": 186.43}, "O 1s": {"r²SCAN": 535.15, "HSE06": 535.18, "PBEsol": 535.34}}, "standard_deviation_of_those_atoms'_levels_in_r²SCAN_eV": {"Zr": 0.09, "O": 0.29}, "electronic_permittivity_in_the_slab's_middle_in_r²SCAN": 4.9, "change_of_the_vacuum_level_from_the_clean_face's_in_r²SCAN_eV": 0.26}, "lines": [{"line": "Si 2p3/2", "atom": "Si1", "which_is": "Si in Cl4Si2, bonded to 2 Cl and Si, and to O of the surface", "atoms_like_it_with_itself": 2, "bond_lengths_ang": {"Cl": [2.03, 2.05], "Si": [2.34], "surface O": [1.61]}, "height_over_the_clean_face's_outermost_heavy_atom_ang": 1.7, "binding_energy_eV": {"r²SCAN": 107.8, "HSE06": 107.96, "PBEsol": 107.66}, "shifts": [{"from": "free Si2Cl6's Si bonded to 3 Cl and Si", "eV": {"r²SCAN": -1.38, "HSE06": -1.34, "PBEsol": -1.39}, "initial-state_part_in_r²SCAN_eV": -0.45, "final-state_part_in_r²SCAN_eV": -0.93}], "in_r²SCAN": {"bader_charge_without_and_with_the_hole_e": [2.47, 1.69], "species'_gain_of_bader_electrons_with_the_hole": 0.31, "range_of_the_like_atoms'_initial-state_shifts_from_this_one_eV": [0.0, 0.28], "correction_for_the_hole's_images_already_included_eV": 2.61}}, {"line": "Cl 2p3/2", "atom": "Cl2", "which_is": "Cl, bonded to 2 Zr of the surface", "atoms_like_it_with_itself": 1, "bond_lengths_ang": {"surface Zr": [2.59, 2.98]}, "height_over_the_clean_face's_outermost_heavy_atom_ang": 0.9, "binding_energy_eV": {"r²SCAN": 203.26, "HSE06": 203.28, "PBEsol": 203.33}, "shifts": [{"from": "free Si2Cl6's Cl bonded to Si", "eV": {"r²SCAN": -3.2, "HSE06": -3.18, "PBEsol": -3.1}, "initial-state_part_in_r²SCAN_eV": -1.66, "final-state_part_in_r²SCAN_eV": -1.54}], "in_r²SCAN": {"bader_charge_without_and_with_the_hole_e": [-0.71, 0.01], "species'_gain_of_bader_electrons_with_the_hole": 0.22, "correction_for_the_hole's_images_already_included_eV": 2.39}}, {"line": "Cl 2p3/2", "atom": "Cl3", "which_is": "Cl, bonded to Zr of the surface", "atoms_like_it_with_itself": 1, "bond_lengths_ang": {"surface Zr": [2.54]}, "height_over_the_clean_face's_outermost_heavy_atom_ang": 0.9, "binding_energy_eV": {"r²SCAN": 203.01, "HSE06": 203.02, "PBEsol": 203.07}, "shifts": [{"from": "free Si2Cl6's Cl bonded to Si", "eV": {"r²SCAN": -3.45, "HSE06": -3.44, "PBEsol": -3.35}, "initial-state_part_in_r²SCAN_eV": -1.95, "final-state_part_in_r²SCAN_eV": -1.5}], "in_r²SCAN": {"bader_charge_without_and_with_the_hole_e": [-0.72, 0.02], "species'_gain_of_bader_electrons_with_the_hole": 0.21, "correction_for_the_hole's_images_already_included_eV": 2.4}}, {"line": "Cl 2p3/2", "atom": "Cl4", "which_is": "Cl in Cl4Si2, bonded to Si, and to Zr of the surface", "atoms_like_it_with_itself": 1, "bond_lengths_ang": {"Si": [2.05], "surface Zr": [3.14]}, "height_over_the_clean_face's_outermost_heavy_atom_ang": 1.9, "binding_energy_eV": {"r²SCAN": 205.6, "HSE06": 205.64, "PBEsol": 205.53}, "shifts": [{"from": "free Si2Cl6's Cl bonded to Si", "eV": {"r²SCAN": -0.86, "HSE06": -0.82, "PBEsol": -0.89}, "initial-state_part_in_r²SCAN_eV": 0.32, "final-state_part_in_r²SCAN_eV": -1.18}], "in_r²SCAN": {"bader_charge_without_and_with_the_hole_e": [-0.73, 0.01], "species'_gain_of_bader_electrons_with_the_hole": 0.17, "correction_for_the_hole's_images_already_included_eV": 2.58}}, {"line": "Cl 2p3/2", "atom": "Cl5", "which_is": "Cl in Cl4Si2, bonded to Si", "atoms_like_it_with_itself": 2, "bond_lengths_ang": {"Si": [2.03]}, "height_over_the_clean_face's_outermost_heavy_atom_ang": 3.0, "binding_energy_eV": {"r²SCAN": 205.43, "HSE06": 205.47, "PBEsol": 205.38}, "shifts": [{"from": "free Si2Cl6's Cl bonded to Si", "eV": {"r²SCAN": -1.03, "HSE06": -0.99, "PBEsol": -1.04}, "initial-state_part_in_r²SCAN_eV": -0.13, "final-state_part_in_r²SCAN_eV": -0.9}], "in_r²SCAN": {"bader_charge_without_and_with_the_hole_e": [-0.73, 0.03], "species'_gain_of_bader_electrons_with_the_hole": 0.17, "correction_for_the_hole's_images_already_included_eV": 2.75}}, {"line": "Cl 2p3/2", "atom": "Cl6", "which_is": "Cl in Cl4Si2, bonded to Si", "atoms_like_it_with_itself": 1, "bond_lengths_ang": {"Si": [2.05]}, "height_over_the_clean_face's_outermost_heavy_atom_ang": 2.2, "binding_energy_eV": {"r²SCAN": 205.7, "HSE06": 205.75, "PBEsol": 205.63}, "shifts": [{"from": "free Si2Cl6's Cl bonded to Si", "eV": {"r²SCAN": -0.76, "HSE06": -0.71, "PBEsol": -0.79}, "initial-state_part_in_r²SCAN_eV": 0.35, "final-state_part_in_r²SCAN_eV": -1.11}], "in_r²SCAN": {"bader_charge_without_and_with_the_hole_e": [-0.74, 0.01], "species'_gain_of_bader_electrons_with_the_hole": 0.16, "correction_for_the_hole's_images_already_included_eV": 2.63}}, {"line": "Zr 3d5/2", "atom": "Zr7", "which_is": "surface Zr bonded to 6 O, and to Cl of the species", "atoms_like_it_with_itself": 4, "bond_lengths_ang": {"O": [2.07, 2.15, 2.18, 2.19, 2.19, 2.23], "species Cl": [2.54]}, "height_over_the_clean_face's_outermost_heavy_atom_ang": -1.3, "binding_energy_eV": {"r²SCAN": 186.72, "HSE06": 186.75, "PBEsol": 186.39}, "shifts": [{"from": "the substrate's own line", "eV": {"r²SCAN": -0.01, "HSE06": -0.01, "PBEsol": -0.03}, "initial-state_part_in_r²SCAN_eV": -0.01, "final-state_part_in_r²SCAN_eV": 0.0}], "in_r²SCAN": {"bader_charge_without_and_with_the_hole_e": [2.62, 2.65], "range_of_the_like_atoms'_initial-state_shifts_from_this_one_eV": [-0.02, 0.42], "correction_for_the_hole's_images_already_included_eV": 2.25}}, {"line": "O 1s", "atom": "O8", "which_is": "surface O bonded to 3 Zr, and to Si of the species", "atoms_like_it_with_itself": 1, "bond_lengths_ang": {"Zr": [2.25, 2.45, 2.52], "species Si": [1.64]}, "height_over_the_clean_face's_outermost_heavy_atom_ang": -0.2, "binding_energy_eV": {"r²SCAN": 537.06, "HSE06": 537.13, "PBEsol": 537.1}, "shifts": [{"from": "the substrate's own line", "eV": {"r²SCAN": 1.92, "HSE06": 1.95, "PBEsol": 1.76}, "initial-state_part_in_r²SCAN_eV": 1.32, "final-state_part_in_r²SCAN_eV": 0.6}], "in_r²SCAN": {"bader_charge_without_and_with_the_hole_e": [-1.55, -0.93], "correction_for_the_hole's_images_already_included_eV": 2.42}}, {"line": "O 1s", "atom": "O9", "which_is": "surface O bonded to 2 Zr, and to Si of the species", "atoms_like_it_with_itself": 1, "bond_lengths_ang": {"Zr": [2.24, 2.3], "species Si": [1.61]}, "height_over_the_clean_face's_outermost_heavy_atom_ang": 0.2, "binding_energy_eV": {"r²SCAN": 536.55, "HSE06": 536.58, "PBEsol": 536.62}, "shifts": [{"from": "the substrate's own line", "eV": {"r²SCAN": 1.4, "HSE06": 1.41, "PBEsol": 1.28}, "initial-state_part_in_r²SCAN_eV": 0.72, "final-state_part_in_r²SCAN_eV": 0.68}], "in_r²SCAN": {"bader_charge_without_and_with_the_hole_e": [-1.52, -0.9], "correction_for_the_hole's_images_already_included_eV": 2.45}}], "agreement_of_the_functionals": {"shifts_whose_sign_they_agree_on": 8, "shifts_whose_sign_they_disagree_on": 0, "other_shifts_within_0.1_eV_of_zero_in_one_or_more": 1, "their_mean_span": "0.09 eV, or 6% of the shifts' mean size"}, "clean_face's_top_atoms'_binding_energies_in_r²SCAN_eV": ["O bonded to 2 Zr, 0.0 Å deep: 534.21", "Zr bonded to 6 O, 1.4 Å deep: 186.75", "O bonded to 3 Zr, 0.4 Å deep: 534.88", "Zr bonded to 7 O, 1.4 Å deep: 186.50", "O bonded to 4 Zr, 2.1 Å deep: 535.05", "O bonded to 3 Zr, 0.9 Å deep: 534.73", "O bonded to 3 Zr, 2.5 Å deep: 534.99"], "structure": {"about": "In Å, with z along the outward normal. The atoms with lines are numbered, and the rest of the species and the slab's nearest atoms follow.", "cell_ang": [[11.97, 0.0, 0.0], [-4.981, 11.115, 0.0], [0.0, 0.0, 22.0]], "atoms": ["Si1 0.00 0.00 0.00", "Cl2 7.49 1.10 -0.83", "Cl3 1.78 4.62 -0.77", "Cl4 3.53 1.21 0.20", "Cl5 -0.50 1.47 1.31", "Cl6 3.08 -2.10 0.53", "Zr7 1.33 3.53 -3.02", "O8 2.43 -0.55 -1.88", "O9 -0.37 0.41 -1.51", "Si 2.30 -0.37 -0.26", "Cl -0.92 -1.75 0.55", "O -0.61 2.95 -2.62", "O 2.57 5.09 -3.84", "O 0.12 5.34 -3.22", "O 1.73 1.45 -3.58", "O 3.42 3.04 -2.53", "O 0.94 3.40 -5.20", "Zr 9.89 1.37 -2.58", "Zr 0.72 -0.45 -3.34", "Zr 3.89 1.12 -2.93", "Zr 3.86 -2.52 -2.54", "Zr 6.98 -0.19 -3.02", "O 1.91 -2.20 -3.84", "O 5.00 -0.68 -2.50", "O 11.00 0.52 -4.11", "O -0.43 -2.05 -2.83", "O 9.03 -0.67 -2.42", "O -3.02 3.26 -2.23", "O 5.78 1.65 -3.31", "O 8.24 1.37 -3.85", "O 3.34 6.93 -2.20", "Zr 4.40 5.02 -2.56", "Zr 7.02 3.31 -3.11", "Zr 1.47 6.93 -3.16", "Zr -1.83 4.77 -2.93"]}, "run_times": ["the ground state of a slab in VASP, in PBEsol and then r²SCAN and then HSE06, with its answer to a field (116 atoms): 3,293 s on 16 vCPUs (AMD EPYC).", "a core hole of a slab in VASP, in PBEsol and then r²SCAN and then HSE06, 9 runs (116 atoms): 1,427 to 2,327 s each on 16 vCPUs (AMD EPYC, Intel Xeon)."]}